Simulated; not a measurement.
{"formula": "Rb3Pr3P4S16", "space_group": "P-1", "property": "point defect", "of": {"defect": "interstitial Rb"}, "method": {"name": "DD-RSH-CAM supercell at one k-point, with the atoms held where r²SCAN+rVV10 left them after a search in PBEsol, and corrected for its size", "program": "VASP 6.6.1, with our DFT code for the band gap and the permittivities, and pydefect 0.10.1 for the correction"}, "notes": ["Charges from +1 to −1 were calculated, in a supercell of 104 atoms whose images lie 12.8 Å apart. There, at one mean-value k-point, away from Γ, VASP relaxed six defect structures with PBEsol, and then, with r²SCAN+rVV10, the best at each charge that the defect held. A relaxation stops, often at its first step in the second functional, once it is predicted to gain under 4 meV more in the first or 8 meV in the second, and that gain is counted. One that runs out of steps may have up to 50 meV left. The size correction (after Kumagai and Oba) uses a static permittivity of 6.2 to 9.6 by axis.", "VASP then ran DD-RSH-CAM on two of the defect's structures and on the perfect cell, with the atoms held. Those are the states that were stable in r²SCAN or might become so, and the hybrid hasn't tested any other charge. The valence-band top is the perfect cell's highest level, moved by r²SCAN's step from its k-point to the true top, and the gap of 4.1 eV is DD-RSH-CAM's by our DFT code. The 4f electrons of Pr are held in the core, so any band edge, level or trapping that they would bring is left out. DD-RSH-CAM's share of exact exchange falls from 100% at short range to 23% at long range, which is the inverse of the crystal's electronic permittivity, and is half way between at 0.4 Å.", "Only its likeliest places were calculated, so a lower one may have been missed. Only the nearest neighbours are listed, so longer bonds may be left out.", "The remaining notes are on the crystal's structure and ground state.", "Pr is calculated as trivalent, with its 4f electrons held in the core, so their moment and levels are left out. Its PAW file is pslibrary's, regenerated with an added f projector that was set by agreement with VASP.", "The gap in r²SCAN+rVV10 is usually too narrow, but the 4f levels that are left out, above all Pr's and Tb's, can really lie inside a wide gap, and make the real one narrower still."], "values": {"host_band_gap_eV": 4.15, "stable_charges": [1, 0], "further_charges_may_be_stable": true, "transition_levels": [{"charges": "+1/0", "above_valence_band_eV": 3.74, "below_conduction_band_eV": 0.41}]}, "structure": {"cell": {"a": 9.267, "b": 10.505, "c": 14.499, "alpha": 83.52, "beta": 87.93, "gamma": 80.34}, "sites": [["Rb", "2i", 0.1105, 0.1901, 0.2537], ["Rb", "2i", 0.231, 0.4207, 0.6492], ["Rb", "2i", 0.2934, 0.9181, 0.923], ["Pr", "2i", 0.2462, 0.4685, 0.9978], ["Pr", "2i", 0.2571, 0.7193, 0.2644], ["Pr", "2i", 0.2681, 0.9836, 0.5254], ["P", "2i", 0.0329, 0.2791, 0.9021], ["P", "2i", 0.0528, 0.7465, 0.489], ["P", "2i", 0.4944, 0.4281, 0.1848], ["P", "2i", 0.4928, 0.0647, 0.6853], ["S", "2i", 0.0011, 0.6839, 0.9612], ["S", "2i", 0.0589, 0.9133, 0.3959], ["S", "2i", 0.0581, 0.876, 0.1244], ["S", "2i", 0.0752, 0.5581, 0.1751], ["S", "2i", 0.1279, 0.5891, 0.4228], ["S", "2i", 0.1569, 0.2522, 0.4667], ["S", "2i", 0.1799, 0.747, 0.6011], ["S", "2i", 0.252, 0.2593, 0.883], ["S", "2i", 0.2732, 0.0803, 0.7038], ["S", "2i", 0.2862, 0.6311, 0.8281], ["S", "2i", 0.3957, 0.9414, 0.1949], ["S", "2i", 0.3943, 0.2885, 0.1389], ["S", "2i", 0.43, 0.4662, 0.314], ["S", "2i", 0.4436, 0.6016, 0.0959], ["S", "2i", 0.4476, 0.1016, 0.3789], ["S", "2i", 0.4511, 0.7852, 0.4058]], "relaxed_in": "r²SCAN+rVV10", "starting_structure": "a measured one from the Crystallography Open Database"}, "ground_state": {"method": "r²SCAN+rVV10", "program": "our DFT code", "energy_above_hull_meV_per_atom": 0, "magnetic_order_without_4f_moments": "none"}, "notes_on_the_results": {"notes": ["As the Fermi level rises through the gap, the defect's charge goes from +1 to 0. (+1/0) lies 3.74 eV above the valence-band top and 0.41 eV below the conduction-band bottom. No negative state was found to be stable in the gap (but no starting structure put a second electron into the first one's distortion).", "Counting from the valence-band top, the study from r²SCAN+rVV10's energies, in HSE06's gap of 3.3 eV, has (+1/0) at 2.62 eV. That puts (+1/0) 0.65 eV below HSE06's conduction-band bottom. That study's energy at a charge of 0 isn't plain r²SCAN's, whose self-interaction tends to spread a carrier. The trapped electron's energy is taken from its orbital, as calculated in the same structure without that carrier. Not all of that study's levels are settled.", "At a charge of +1, it has 7 S at 3.13 to 3.75 Å and 2 Rb at 3.67 to 3.79 Å. At a charge of 0, with one unpaired electron and 83% of the atoms' spin on one P and two S, it has 8 S at 3.11 to 3.77 Å and 2 Rb at 3.72 to 3.76 Å.", "With self-interaction taken out, the study in r²SCAN traps an electron 0.65 eV from the conduction-band bottom, at a charge of 0. Methods can differ by half an eV or more on such a carrier, even on one structure."], "on_the_method": {"known_error": "This sort of defect wasn't checked systematically, but donors' levels deeper than 0.1 eV were 0.4 eV from measured ones on average, and anion vacancies' 0.2 eV."}}, "run_times": {"this_property": ["Our DFT code, r²SCAN DFPT permittivity and Born charges with their ground state (52 atoms, 12 k-points, 16-point k-mesh for the field's response in a reduced basis): 17 min on 16 vCPUs (Intel Xeon).", "Our DFT code, RPA@r²SCAN dielectric matrix at one q-point with its ground state (52 atoms, 1 k-point, 5,767 empty bands, 100 eV screening cutoff): 36 min on 16 vCPUs (Intel Xeon).", "Our DFT code, DD-RSH-CAM single point (52 atoms, 4 k-points): 13 min on 32 vCPUs (Intel Xeon).", "Our DFT code, DD-RSH-CAM's screened stand-in single point with band energies (52 atoms, 4 k-points, bands at 3 k-points): 16 min on 32 vCPUs (Intel Xeon).", "Our DFT code, r²SCAN single point, 2 runs (52 atoms): 21 s (8 k-points) and 33 s (32 k-points) on 16 vCPUs (Intel Xeon).", "Our DFT code, r²SCAN single point with band energies, 4 runs (52 atoms): from 17 s (18 k-points, bands at 4 k-points) to 90 s (8 k-points, bands at 41 k-points) on 16 vCPUs (Intel Xeon), summing to 3.5 min.", "Our DFT code, HSE06 single point with band energies (52 atoms, 4 k-points, bands at 3 k-points): 13 min on 32 vCPUs (Intel Xeon).", "Our DFT code, r²SCAN DFPT Γ-point phonons, permittivity and Born charges with their ground state (52 atoms, 12 k-points, 16-point k-mesh for the field's response in a reduced basis): 2.4 h on 16 vCPUs (AMD EPYC).", "pydefect, finite-size charge corrections, 14 runs: 2 to 7 s each on 4 vCPUs, summing to 38 s.", "Its runs, timed or not, include those on the perfect crystal, and the semilocal search for the defect's structures."]}}